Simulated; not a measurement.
{"formula": "AgCdFeF6", "space_group": "P4_2nm", "property": "orbital make-up of the electronic states", "method": {"name": "r²SCAN+U (U = 2.5 eV on Fe), with Löwdin's projections of the states", "program": "our DFT code", "known_error": "In our tests on eleven compounds of Cr to Ni, VASP's U, which acts on other orbitals than our DFT code's, gave the d states 1 to 9 points more of the valence edge, in one made the lowest empty state another band's, and moved the d states' centre up by up to 0.4 eV and the anion's p down by up to 0.6 in the five where those were compared, while another choice of orbitals often changes a share by 10 to 60% of itself."}, "notes": ["Our DFT code projects the states on free atoms' orbitals, made orthogonal by Löwdin's method, and our own script averages over energy, so counts and shares are approximate.", "A shell's centre is the mean energy of the middle 80% of its filled states, over all its element's atoms, and its marks are the means around their 10% and 90% points. Its count includes its share of the bonds, so a formally empty shell has one too.", "What a shell has below the lowest energy that is counted, as in the 2s bands of N, O and F, is left out, so its count can be short.", "In our tests against measurement (in arXiv:1505.05245 and arXiv:2007.11150), r²SCAN put the d states of Zn and Cd 1.6 to 3.2 eV too high.", "Energies are from the valence-band top, and states are counted down to −12 eV, or −17 for Cd 4d. A shell may have gaps between its marks, so its centre is a mean and needn't be a level. Weight in a distant band can pull a mark far out, and the centre too.", "The U lowers the filled states of the shell that it acts on and raises the empty ones, so these figures depend on its size.", "The shares of the highest filled and the lowest empty state are means over any states that are degenerate with them. Those within 0.3 eV can differ, since a flatter band nearby can outweigh that state.", "The rest of the states lies in shells that aren't named, such as most elements' outer s, or in no orbital, as between the atoms. Most metals' empty p shells aren't projected on, so their neighbours' counts and shares take in part of that weight.", "The remaining notes are on the crystal's structure and ground state.", "In our tests on five chlorides and bromides, the gap in r²SCAN with a U was up to 1.5 eV too narrow. We have tested no fluoride, whose gap may be several eV too narrow.", "r²SCAN+U can choose the wrong magnetic order, or give one to a crystal that really has none."], "values": {"filled_shells": {"Ag 4d": {"electrons_per_atom": 9.9, "centre_eV": -0.78, "lower_mark_eV": -2.4, "upper_mark_eV": -0.2}, "Cd 4d": {"electrons_per_atom": 10.0, "centre_eV": -7.03, "lower_mark_eV": -7.7, "upper_mark_eV": -4.5}, "Fe 3d": {"electrons_per_atom": 5.5, "centre_eV": -6.94, "lower_mark_eV": -8.3, "upper_mark_eV": -3.2}, "F 2p": {"electrons_per_atom": 5.7, "centre_eV": -4.17, "lower_mark_eV": -6.4, "upper_mark_eV": -2.8}}, "shares_within_0.3_eV_of_the_valence_band_top_percent": {"Ag 4d": 81, "F 2p": 16, "Fe 3d": 2, "the rest": 2}, "shares_within_0.3_eV_of_the_conduction_band_bottom_percent": {"Fe 3d": 91, "F 2p": 7, "the rest": 1}, "shares_of_the_highest_filled_state_percent": {"Ag 4d": 77, "F 2p": 20, "Fe 3d": 2, "the rest": 1}, "shares_of_the_lowest_empty_state_percent": {"Fe 3d": 91, "F 2p": 5, "Ag 4d": 1, "the rest": 3}}, "structure": {"cell": {"a": 5.086, "c": 10.074}, "sites": [["Ag", "2a", 0, 0, 0], ["Cd", "2a", 0, 0, 0.3271], ["Fe", "2a", 0, 0, 0.6645], ["F", "4c", 0.1742, 0.1742, 0.5149], ["F", "4c", 0.1948, 0.1948, 0.7992], ["F", "4c", 0.2313, 0.2313, 0.1772]], "relaxed_in": "r²SCAN+U (U = 2.5 eV on Fe)", "starting_structure": "a calculated one from the Alexandria database"}, "ground_state": {"method": "r²SCAN+U", "program": "our DFT code", "energy_above_hull_meV_per_atom": 37, "magnetic_order": "antiferromagnetic"}, "run_times": {"this_property": ["Our DFT code, r²SCAN+U single point with density of states (36 atoms, 4×4×4 k-mesh, 8×8×8 k-mesh for the density of states, spin-polarised): 4.2 min on 16 vCPUs (Intel Xeon)."]}}